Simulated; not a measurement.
{"formula": "Y2Co3Al9", "space_group": "Cmcm", "property": "phonon spectrum", "method": {"name": "harmonic phonons by finite displacements in r²SCAN", "program": "The DFT code for the forces and phonopy 4.13 for the interpolation, with our own scripts for the force constants and sums", "known_error": "In our tests on crystals that r²SCAN makes metals without moments, the entropy at 298 K was typically 2% from the measured one and at worst 13% too low (13 crystals), the highest optical frequency at Γ, without any longitudinal shift, typically 4% and at worst 14% (14), and the zone's boundary wasn't tested."}, "notes": ["The force constants are from frozen waves at 6 distinct wavevectors, on a superlattice that is at least 14 Å across.", "The electrons are smeared by 0.15 eV, which weakens any anomaly that comes from the Fermi surface.", "The sums over the modes are given whether or not the crystal survives to each temperature, and leave out anharmonicity, thermal expansion and the electrons' part.", "The k-points can move a metal's low modes far: in our tests a denser mesh raised one by half in one metal, and made a large imaginary one real in another.", "An instability that the Fermi surface causes between the calculated wavevectors could be missed, as could a weak one to a uniform strain.", "The Debye temperature is that of a Debye spectrum with the same mean frequency, and can lie far from the usual one, which rests on the sound waves.", "The dispersion's lines are in the reciprocal axes of the conventional cell, and run from Γ up to the wave that doubles the primitive cell. A point with * is interpolated, which is least sure for the lowest branches, and can make a real mode imaginary.", "Wavevectors q are in the reciprocal axes of the conventional cell."], "structure": {"cell": {"a": 12.646, "b": 7.432, "c": 9.242}, "sites": [["Y", "8g", 0.1597, 0.1676, 0.25], ["Co", "4a", 0, 0, 0], ["Co", "8e", 0.329, 0, 0], ["Al", "4c", 0, 0.8736, 0.25], ["Al", "8f", 0, 0.3321, 0.0374], ["Al", "8g", 0.1073, 0.5538, 0.25], ["Al", "16h", 0.1688, 0.1667, 0.571]], "relaxed_in": "r²SCAN", "starting_structure": "a measured one from the Crystallography Open Database"}, "values": {"has_imaginary_modes": false, "highest_frequency_cm-1": 403, "optical_frequencies_at_gamma_cm-1": [114, 115, 122, 123, 130, 136, 140, 141, 144, 145, 151, 152, 160, 163, 173, 173, 179, 181, 186, 194, 200, 200, 204, 204, 205, 209, 212, 214, 217, 222, 226, 228, 230, 239, 241, 242, 249, 254, 259, 261, 262, 263, 264, 267, 269, 269, 275, 277, 277, 278, 279, 282, 282, 287, 290, 303, 306, 314, 315, 316, 318, 322, 323, 328, 334, 337, 340, 347, 351, 354, 360, 362, 362, 364, 371, 373, 384, 389, 393, 399, 403], "frequencies_at_zone_boundary_cm-1": {"q = (0, 0, 1/2)": [76, 76, 78, 78, 106, 106, 119, 119, 127, 127, 143, 143, 146, 146, 166, 166, 166, 166, 182, 182, 182, 182, 185, 185, 200, 200, 203, 203, 206, 206, 214, 214, 224, 224, 226, 226, 246, 246, 246, 246, 251, 251, 257, 257, 267, 267, 270, 270, 271, 271, 279, 279, 287, 287, 288, 288, 299, 299, 301, 301, 309, 309, 321, 321, 324, 324, 326, 326, 332, 332, 345, 345, 358, 358, 360, 360, 371, 371, 383, 383, 390, 390, 403, 403], "q = (1, 0, 0)": [87, 103, 104, 111, 111, 115, 127, 133, 133, 137, 142, 144, 149, 152, 162, 163, 164, 167, 173, 174, 175, 176, 176, 186, 186, 188, 199, 201, 204, 207, 208, 216, 224, 228, 229, 232, 236, 245, 248, 248, 250, 251, 255, 255, 255, 257, 261, 263, 272, 273, 274, 278, 280, 280, 282, 287, 289, 296, 298, 313, 313, 314, 318, 319, 324, 326, 333, 334, 335, 335, 339, 345, 351, 362, 365, 370, 370, 372, 378, 382, 382, 397, 398, 399], "q = (1/2, 1/2, 0)": [94, 99, 99, 105, 108, 126, 132, 141, 143, 144, 145, 146, 149, 156, 158, 160, 163, 167, 169, 172, 173, 174, 181, 188, 191, 192, 192, 198, 208, 208, 212, 217, 223, 224, 225, 235, 239, 243, 249, 249, 250, 251, 253, 254, 256, 257, 261, 262, 265, 269, 272, 272, 279, 280, 289, 290, 303, 304, 304, 304, 306, 310, 319, 322, 323, 327, 329, 330, 334, 338, 347, 347, 357, 363, 364, 369, 372, 374, 376, 386, 387, 391, 394, 397], "q = (1/2, 1/2, 1/2)": [95, 95, 104, 104, 124, 124, 130, 130, 138, 138, 151, 151, 152, 152, 158, 158, 164, 164, 167, 167, 173, 173, 186, 186, 188, 188, 201, 201, 211, 211, 216, 216, 220, 220, 228, 228, 239, 239, 247, 247, 251, 251, 254, 254, 259, 259, 265, 265, 269, 269, 276, 276, 283, 283, 285, 285, 290, 290, 305, 305, 313, 313, 320, 320, 325, 325, 331, 331, 337, 337, 344, 344, 360, 360, 368, 368, 374, 374, 378, 378, 390, 390, 396, 396], "q = (1, 0, 1/2)": [96, 96, 108, 108, 117, 117, 125, 125, 138, 138, 142, 142, 153, 153, 156, 156, 160, 160, 172, 172, 176, 176, 186, 186, 194, 194, 200, 200, 205, 205, 214, 214, 223, 223, 230, 230, 240, 240, 243, 243, 252, 252, 254, 254, 260, 260, 262, 262, 275, 275, 277, 277, 284, 284, 290, 290, 296, 296, 304, 304, 310, 310, 314, 314, 317, 317, 327, 327, 337, 337, 346, 346, 363, 363, 366, 366, 373, 373, 374, 374, 392, 392, 397, 397]}, "dispersion_cm-1": {"(ζ, 0, 0)": {"ζ = 0": [0, 0, 0, 114, 115, 122, 123, 130, 136, 140, 141, 144, 145, 151, 152, 160, 163, 173, 173, 179, 181, 186, 194, 200, 200, 204, 204, 205, 209, 212, 214, 217, 222, 226, 228, 230, 239, 241, 242, 249, 254, 259, 261, 262, 263, 264, 267, 269, 269, 275, 277, 277, 278, 279, 282, 282, 287, 290, 303, 306, 314, 315, 316, 318, 322, 323, 328, 333, 337, 340, 347, 351, 354, 360, 362, 362, 364, 371, 373, 384, 389, 393, 399, 403], "ζ = 1/2*": [53, 58, 90, 106, 119, 120, 129, 130, 134, 136, 141, 142, 150, 150, 156, 157, 167, 167, 172, 173, 175, 179, 183, 196, 196, 199, 201, 203, 207, 211, 217, 219, 222, 225, 231, 232, 241, 243, 247, 247, 247, 251, 257, 259, 261, 263, 265, 268, 270, 271, 273, 275, 279, 281, 282, 282, 294, 302, 307, 309, 312, 313, 314, 315, 324, 325, 330, 331, 332, 341, 342, 342, 353, 362, 365, 367, 370, 373, 375, 381, 388, 392, 399, 401], "ζ = 1": [87, 103, 104, 111, 111, 115, 127, 133, 133, 137, 142, 144, 149, 152, 162, 163, 164, 167, 173, 174, 175, 176, 176, 186, 186, 188, 199, 201, 204, 207, 208, 216, 224, 228, 229, 232, 236, 245, 248, 248, 250, 251, 255, 255, 255, 257, 261, 263, 272, 273, 274, 278, 280, 280, 282, 287, 289, 296, 298, 313, 313, 314, 318, 319, 324, 326, 333, 334, 335, 335, 339, 345, 351, 362, 365, 370, 370, 372, 378, 382, 382, 397, 398, 399]}, "(0, ζ, 0)": {"ζ = 0": [0, 0, 0, 114, 115, 122, 123, 130, 136, 140, 141, 144, 145, 151, 152, 160, 163, 173, 173, 179, 181, 186, 194, 200, 200, 204, 204, 205, 209, 212, 214, 217, 222, 226, 228, 230, 239, 241, 242, 249, 254, 259, 261, 262, 263, 264, 267, 269, 269, 275, 277, 277, 278, 279, 282, 282, 287, 290, 303, 306, 314, 315, 316, 318, 322, 323, 328, 333, 337, 340, 347, 351, 354, 360, 362, 362, 364, 371, 373, 384, 389, 393, 399, 403], "ζ = 1/2*": [87, 90, 105, 123, 123, 126, 126, 126, 128, 142, 149, 149, 154, 159, 162, 162, 163, 163, 164, 168, 169, 179, 182, 187, 187, 194, 197, 206, 211, 211, 213, 214, 222, 223, 226, 230, 241, 242, 245, 248, 251, 252, 252, 254, 256, 257, 265, 265, 266, 272, 276, 278, 279, 280, 281, 289, 290, 293, 302, 305, 310, 312, 320, 323, 325, 328, 332, 334, 337, 339, 347, 347, 355, 361, 364, 367, 368, 374, 381, 384, 385, 393, 394, 397], "ζ = 1": [87, 103, 104, 111, 111, 115, 127, 133, 133, 137, 142, 144, 149, 152, 162, 163, 164, 167, 173, 174, 175, 176, 176, 186, 186, 188, 199, 201, 204, 207, 208, 216, 224, 228, 229, 232, 236, 245, 248, 248, 250, 251, 255, 255, 255, 257, 261, 263, 272, 273, 274, 278, 280, 280, 282, 287, 289, 296, 298, 313, 313, 314, 318, 319, 324, 326, 333, 334, 335, 335, 339, 345, 351, 362, 365, 370, 370, 372, 378, 382, 382, 397, 398, 399]}, "(0, 0, ζ)": {"ζ = 0": [0, 0, 0, 114, 115, 122, 123, 130, 136, 140, 141, 144, 145, 151, 152, 160, 163, 173, 173, 179, 181, 186, 194, 200, 200, 204, 204, 205, 209, 212, 214, 217, 222, 226, 228, 230, 239, 241, 242, 249, 254, 259, 261, 262, 263, 264, 267, 269, 269, 275, 277, 277, 278, 279, 282, 282, 287, 290, 303, 306, 314, 315, 316, 318, 322, 323, 328, 333, 337, 340, 347, 351, 354, 360, 362, 362, 364, 371, 373, 384, 389, 393, 399, 403], "ζ = 1/4*": [40, 40, 59, 105, 108, 114, 121, 126, 133, 138, 141, 142, 148, 152, 154, 157, 168, 172, 176, 179, 181, 184, 191, 196, 201, 202, 204, 204, 205, 210, 212, 219, 221, 224, 227, 228, 241, 243, 244, 249, 251, 254, 260, 261, 263, 268, 269, 269, 271, 275, 277, 280, 280, 283, 285, 285, 290, 295, 303, 305, 308, 314, 320, 320, 321, 323, 326, 331, 336, 339, 344, 348, 356, 359, 360, 362, 366, 373, 377, 384, 390, 392, 401, 403], "ζ = 1/2": [76, 76, 78, 78, 106, 106, 119, 119, 127, 127, 143, 143, 146, 146, 166, 166, 166, 166, 182, 182, 182, 182, 185, 185, 200, 200, 203, 203, 206, 206, 214, 214, 224, 224, 226, 226, 246, 246, 246, 246, 251, 251, 257, 257, 267, 267, 270, 270, 271, 271, 279, 279, 287, 287, 288, 288, 299, 299, 301, 301, 309, 309, 321, 321, 324, 324, 326, 326, 332, 332, 345, 345, 358, 358, 360, 360, 371, 371, 383, 383, 390, 390, 403, 403]}}, "density_of_states": {"bin_width_cm-1": 25, "percent_of_modes": [0, 0, 1, 2, 5, 8, 10, 7, 9, 7, 13, 8, 9, 8, 7, 7, 0]}, "mean_frequency_cm-1": 249, "mean_frequency_by_element_cm-1": {"Y": 163, "Co": 202, "Al": 283}, "debye_temperature_of_the_mean_frequency_K": 477, "widest_gap_cm-1": 0, "zero_point_energy_meV_per_atom": 46.3, "vibrational_free_energy_meV_per_atom": {"50 K": 46, "100 K": 45, "200 K": 34, "298 K": 14, "600 K": -88, "1000 K": -282}, "vibrational_entropy_J_per_K_mol_atoms": {"50 K": 0.9, "100 K": 5.1, "200 K": 15.5, "298 K": 23.7, "600 K": 40.0, "1000 K": 52.4}, "isochoric_heat_capacity_J_per_K_mol_atoms": {"50 K": 2.7, "100 K": 10.3, "200 K": 19.0, "298 K": 21.9, "600 K": 24.1, "1000 K": 24.6}, "isochoric_specific_heat_at_298_K_J_per_g_K": 0.514, "mean_on_site_force_constant_N_per_m": {"Y": 163, "Co": 151, "Al": 137}, "rms_displacement_along_one_axis_at_298_K_Å": {"Y": 0.069, "Co": 0.065, "Al": 0.075}, "rms_displacement_along_one_axis_at_0_K_Å": {"Y": 0.037, "Co": 0.039, "Al": 0.05}, "rms_displacement_by_axis_at_298_K_Å": {"Y": {"a": 0.072, "b": 0.068, "c": 0.066}, "Co": {"a": 0.063, "b": 0.065, "c": 0.067}, "Al": {"a": 0.071, "b": 0.072, "c": 0.08}}}, "ground_state": {"method": "r²SCAN", "program": "dft", "energy_above_hull_meV_per_atom": 0, "magnetic_order": "none"}, "notes_on_the_results": {"notes": ["The zone's boundary is listed only where a wave doubles the cell. The softest mode there has 38% of its kinetic energy on Al, 31% on Co and 31% on Y, and moves the atoms mostly along b.", "The spectrum has no gap wider than 6 cm⁻¹."]}, "run_times": {"this_property": ["r²SCAN single point, 113 runs: from 40 s (28 atoms, 256 k-points) to 16 min (56 atoms, 128 k-points) on 16 vCPUs, summing to 7.9 h.", "phonopy, phonon spectrum and thermal properties from given force constants (28 atoms): 2 s on 4 vCPUs (AMD EPYC).", "phonopy, phonon density of states from given force constants (28 atoms): 2 s on 4 vCPUs (AMD EPYC).", "phonopy, phonon dispersion from given force constants (28 atoms): 1 s on 4 vCPUs (AMD EPYC).", "Together these used 127 vCPU-hours."]}}